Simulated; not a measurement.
{"formula": "C8H13N2O5P", "space_group": "Pc", "property": "effective masses", "method": {"name": "r²SCAN+rVV10 without spin–orbit coupling or phonons, as the bare bands' conductivity masses, averaged over each edge's carriers at 300 K", "program": "The DFT code and BoltzTraP2 26.3.1"}, "notes": ["A carrier's mass is the harmonic mean over directions.", "The distance to the next band is the least at one k-point, among the states within 0.1 eV of the edge.", "A density-of-states mass gives the effective density of states at 300 K, and can lie under the conductivity mass where a band isn't parabolic.", "Values are capped at 50 mₑ. A heavier mass is only rough, and the interpolation's noise can make it far too light.", "Coordinates of k are in the reciprocal axes of the conventional cell.", "The remaining notes are on the crystal's structure and ground state.", "The gap in r²SCAN+rVV10 is typically 20 to 30% too narrow, by our tests."], "caution": "Some of these results are doubtful; see the notes after them.", "values": {"electron_mass_mₑ": 5.8, "electron_masses_by_direction_mₑ": {"at 12° from a": 2.8, "at 12° from the normal to the ab plane": 6.2, "along b": "over 50"}, "electron_density_of_states_mass_mₑ": 5.2, "effective_density_of_conduction_states_at_300_K_per_cm3": 3e+20, "conduction_bottom_at": "Γ", "distance_to_the_next_conduction_band_eV": 0.0, "hole_mass_mₑ": 6.1, "hole_masses_by_direction_mₑ": {"at 8° from a": 2.7, "at 8° from the normal to the ab plane": 12, "along b": 22}, "hole_density_of_states_mass_mₑ": 5.0, "effective_density_of_valence_states_at_300_K_per_cm3": 2.8e+20, "valence_top_at": "zone-boundary point k = (0.5, 0, 0)", "distance_to_the_next_valence_band_eV": 0.0}, "structure": {"cell": {"a": 4.38, "b": 13.688, "c": 9.273, "beta": 113.52}, "sites": [["C", "2a", 0, 0.0186, 0], ["C", "2a", 0.023, 0.3987, 0.3413], ["C", "2a", 0.0252, 0.198, 0.9799], ["C", "2a", 0.2006, 0.1058, 0.9795], ["C", "2a", 0.3347, 0.3664, 0.8025], ["C", "2a", 0.6365, 0.3146, 0.9089], ["C", "2a", 0.8306, 0.4095, 0.1678], ["C", "2a", 0.8615, 0.3351, 0.0604], ["H", "2a", 0.2305, 0.0993, 0.8682], ["H", "2a", 0.1721, 0.3168, 0.7125], ["H", "2a", 0.2027, 0.3985, 0.8686], ["H", "2a", 0.2881, 0.4115, 0.3728], ["H", "2a", 0.3218, 0.1954, 0.2919], ["H", "2a", 0.4471, 0.1085, 0.0757], ["H", "2a", 0.4048, 0.4263, 0.7435], ["H", "2a", 0.6242, 0.1895, 0.7613], ["H", "2a", 0.753, 0.017, 0.9037], ["H", "2a", 0.783, 0.1451, 0.5688], ["H", "2a", 0.9302, 0.4516, 0.4018], ["H", "2a", 0.9712, 0.0259, 0.1112], ["H", "2a", 0.997, 0.3248, 0.3792], ["P", "2a", 0.1851, 0.0982, 0.4976], ["O", "2a", 0.1861, 0.1146, 0.3369], ["O", "2a", 0.3753, 0.255, 0.2324], ["O", "2a", 0.5323, 0.1049, 0.6297], ["O", "2a", 0.634, 0.4766, 0.1109], ["O", "2a", 0.9541, 0.1746, 0.5326], ["N", "2a", 0.0984, 0.2609, 0.0984], ["N", "2a", 0.7429, 0.2303, 0.8649]], "relaxed_in": "r²SCAN+rVV10", "starting_structure": "a measured one from the Crystallography Open Database"}, "ground_state": {"method": "r²SCAN+rVV10", "program": "dft", "energy_above_hull_meV_per_atom": 235, "magnetic_order": "none"}, "notes_on_the_results": {"notes": ["Electrons, whose edge lies at Γ: 2.79 mₑ at 12° from a, 6.16 at 12° from the normal to the ab plane and 5100 along b, with a harmonic mean of 5.76. Their density-of-states mass, with all bands and valleys, is 5.22 mₑ. At the edge's own wavevector, the next band lies 0.20 eV higher. Among the states within 0.1 eV of the edge, that vertical distance falls to zero.", "The remaining notes are on the crystal's structure and ground state.", "Its volume ends 5% smaller than in the measured structure from which it began. The calculation leaves out thermal and zero-point expansion."], "on_the_method": {"known_error": "We have no test on bands as narrow as its electrons' and holes', whose masses depend strongly on the functional, and whose real carriers often hop as small polarons."}}, "run_times": {"this_property": ["r²SCAN+rVV10 single point with band energies, 5 runs (58 atoms, 20 k-points): from 22 s (bands at 42 k-points) to 94 s (bands at 320 k-points) on 16 vCPUs (AMD EPYC), summing to 5.0 min.", "BoltzTraP2, band interpolation and Boltzmann transport (58 atoms, 6 bands, 275 irreducible k-points): 4 s on 4 vCPUs (AMD EPYC).", "Together these used 80 vCPU-minutes."]}}